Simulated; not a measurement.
{"formula": "CuZnP2O7", "space_group": "P-1", "property": "band gap and magnetic moments under pressure", "method": {"name": "r²SCAN, from cells of slightly less and more volume with the shape and atoms relaxed, at 0 K", "program": "dft", "known_error": "In our tests of r²SCAN on nine mostly stiff crystals without moments, the gap's dE/d ln V was on average 1.0 eV from the measured one and its dE/dP 7 meV per GPa, though a soft crystal's error per GPa can be many times that, and those tests say nothing of a magnet's slopes."}, "notes": ["The remaining notes are on the crystal's structure and ground state.", "r²SCAN can choose the wrong magnetic order, or give one to a crystal that really has none."], "caution": "Some of these results are doubtful; see the notes after them.", "values": {"gap_slope_with_pressure_meV_per_GPa": -7.1, "gap_slope_with_log_volume_eV": 0.82, "least_direct_gap_slope_with_log_volume_eV": 0.68, "log_moment_slope_with_log_volume": 0.06, "hydrostatic_bulk_modulus_GPa": 115}, "structure": {"cell": {"a": 5.368, "b": 6.313, "c": 7.467, "alpha": 81.36, "beta": 88.49, "gamma": 71.92}, "sites": [["Cu", "2i", 0.2232, 0.3408, 0.3218], ["Zn", "2i", 0.1741, 0.8423, 0.8543], ["P", "2i", 0.2729, 0.3028, 0.8804], ["P", "2i", 0.32, 0.8104, 0.4092], ["O", "2i", 0.1028, 0.5485, 0.8218], ["O", "2i", 0.1039, 0.1495, 0.9264], ["O", "2i", 0.1453, 0.0483, 0.3329], ["O", "2i", 0.1962, 0.6313, 0.3913], ["O", "2i", 0.4151, 0.2274, 0.7004], ["O", "2i", 0.4139, 0.8031, 0.6033], ["O", "2i", 0.4663, 0.2847, 0.0282]], "relaxed_in": "r²SCAN", "starting_structure": "a calculated one from the Alexandria database"}, "ground_state": {"method": "r²SCAN", "program": "dft", "energy_above_hull_meV_per_atom": 0, "band_gap_eV": 1.72, "magnetic_order": "antiferromagnetic"}, "notes_on_the_results": {"notes": ["With 2% less and more volume (steps of 0.02 in ln V), and the shape and atoms relaxed, in the same magnetic order, the pressure changes by +2.53 and −2.06 GPa, which is a bulk modulus of 115 GPa. Each 1% of volume changes a by 0.31%, b by 0.19% and c by 0.52%, and the angles too.", "The r²SCAN gap changes by −15 meV when squeezed and by +18 meV when stretched, so dE/d ln V is 0.82 eV and dE/dP is −7.1 meV per GPa.", "The least direct gap changes by −12 meV when squeezed and by +15 meV when stretched, so its dE/d ln V is 0.68 eV and its dE/dP is −5.9 meV per GPa.", "The integral of the spin density's size, which is 0.10 μB per atom, changes by −0.11% when squeezed and by +0.12% when stretched, so d ln m/d ln V is 0.06.", "A slope of under 1 eV in the volume is within the method's error, so even its sign is unsure.", "The remaining notes are on the crystal's structure and ground state.", "Without a U, the gap in r²SCAN of a compound with moments on an open d shell can be several times too narrow."]}, "run_times": {"this_property": ["r²SCAN relaxation in a fixed cell, 11 runs (44 atoms, 96 k-points, spin-polarised): from 2.1 min (6 steps) to 2.6 min (7 steps) on 16 vCPUs (AMD EPYC), summing to 26 min.", "r²SCAN single point with band energies, 3 runs (44 atoms, 96 k-points, bands at 54 k-points, spin-polarised): 72 to 90 s each on 16 vCPUs (AMD EPYC), summing to 4.0 min.", "Together these used 7.9 vCPU-hours."]}}